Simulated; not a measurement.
{"film": "amorphous Ga₂O₃", "defect": "one H in an oxygen vacancy", "method": "Plane-wave PAW DFT in VASP 6.6.1, with the potentials In_d, Ga_d_GW, Zn, O and H, at 450 eV, in a periodic amorphous cell of about 72 metal atoms, made self-consistent at the one k-point (¼, ¼, ¼). Each run begins with a rough one in PBEsol, which in a charged cell gives a BRMIX warning, as it starts from neutral atoms. Every run is a single point at a structure that r²SCAN relaxed in our DFT code, in a cell that a learned potential had quenched. A defect's structure is a minimum from a search about one site. It needn't be the lowest there, nor its charge the stable one. The cell has one defect for about 100 O, and a uniform background cancels any charge. Its O are matched to the perfect film's by the least movement, which also names any vacant site, and a distance from the defect is from the nearest of that site and its H. r²SCAN and LAK are meta-GGAs, and HSE06 is a screened hybrid. A shift is a core electron's binding energy, as XPS sees it, less its element's mean in the perfect cell. An initial-state shift has no hole, and is that of the depth of r²SCAN's 1s level, for the metals too. A shift with the hole comes from the cost in total energy of taking an electron from one atom's O 1s, In 3d, Ga 2p or Zn 2p shell and out of the cell, while the valence electrons relax, without spin, and the atoms and the other core electrons are held. That cost less the 1s level's depth is set against its mean over eight O, or two atoms of that metal, drawn at random from the perfect cell, and the difference is added to the initial-state shift. A defect's cell is aligned with the perfect one on the levels of the half of the atoms that lie furthest from the defect. The atoms described are any hydroxyl's O, the nearest metal to any H on metal and, where electrons are trapped, the nearby metal or pair of metals whose spheres gain most s electrons in r²SCAN. Beside an H, those must also match the metals that hold the electrons in our DFT code. If that leaves no O or no metal, the most changed one is added, which is that within 4 Å whose 1s level the defect moves most, up or down. In, Ga and Zn count as bonded to O within 2.65, 2.35 and 2.5 Å, and to H within 2.45, 2.2 and 2.25, and H to O within 1.3.", "film's_making": "The film is modelled by 8 cubic, periodic and stoichiometric cells of 180 atoms, with no surface and no hydrogen of their own. A learned potential cooled each from a melt, at 10 K/ps from 1,900 to 700 K, at no pressure. r²SCAN relaxed the cells to zero pressure, though a cube keeps a shear stress of about 1 GPa, and aged them: it put a vacancy (neutral, and +2) or a proton at each O, or a hydride beside each metal atom, relaxed, undid that and relaxed again, and kept any form that was over 0.04 eV lower with no O–O or metal–metal bond. A wider search can still find lower ones. A sputtered or ALD film isn't made so, and its structure may differ.", "known_errors": "An initial-state shift can have the wrong sign beside a defect: in our first 450 or so defects, r²SCAN's hole added 0.4 to 1.0 eV at a hydroxyl, and took 0.3 to 1.0 eV from a metal with trapped electrons, 0.2 ± 0.1 from a hydride's metal and 0.1 ± 0.2 from an O beside a vacancy. Beside a charged defect that was alone, with no free carriers, the shifts would be roughly 0.2 eV higher for each positive charge and lower for each negative one, which can be 100% of them, and that isn't added. The few drawn atoms leave the zero of the shifts with a hole unsure by about 0.04 eV, or 8% of a shift of 0.5 eV. In five defects' cells, a cutoff of 600 eV or four k-points moved r²SCAN's shifts by at most 0.01 eV, or 2% of their mean size. Between gases, such shifts were within about 5% of those of PySCF with all electrons, though each metal had only two or three gases. No larger cell was tried, and no second code has repeated a film.", "lab_check": "Against hydroxyls' measured O 1s shifts in eight crystalline hydroxides and oxyhydroxides, r²SCAN's were 14% (0.16 eV) off on average, mostly too small, which passes our bar of 25%. LAK's and HSE06's were 12% off. In amorphous InGaZnO₄, ZnGa₂O₄ and ZnAl₂O₄, seven separations of O 1s from a metal's line, less the same in that metal's own oxide, were 92% (0.23 eV) off in r²SCAN, which misses that bar, though the sources themselves scatter by 0.1 to 0.3 eV. The shifts of metal–metal bonds in GaSe and InSe had the right sign and were 33% too small, but are too few for a test. No shift at a vacancy or a hydride was checked.", "series": "XPS shifts: single H atoms in oxygen vacancies in amorphous Ga₂O₃", "cell": {"name": "cell 5, site 165", "atoms_with_no_defect": "Ga72 O108", "side_Å": 12.87, "film's_density_g/cm³": 5.26}, "charge": "+1", "hydrogen_is": "H on metal", "metals_about_the_vacant_site_in_the_perfect_film": "Ga3", "atoms_within_4_Å_of_the_defect_or_described_below,_by_their_numbers_in_this_cell,_xyz_in_Å": "the vacant site: -0.15 0.19 -0.12; H 179: 0.00 0.00 0.00; Ga 4: 0.43 -0.79 1.38; Ga 20: -2.21 0.28 -0.16; Ga 41: 0.77 -0.25 -1.94; O 106: -1.57 1.99 -0.29; O 80: -1.99 -1.37 0.55; O 119: 2.26 0.44 -1.10; O 108: -0.32 -1.77 -1.81; O 93: -0.69 0.60 2.46; O 168: 0.67 -2.54 0.50; O 143: 2.24 -0.36 1.49; O 126: -0.06 1.22 -2.76; Ga 27: -1.05 -2.84 -0.34; Ga 22: -0.70 2.71 -1.74; Ga 2: 2.91 1.19 0.56; O 130: -2.89 -0.08 -1.84; O 142: 0.15 -1.86 3.00; O 115: 2.03 2.65 1.35; O 75: -3.50 1.10 0.90; O 160: 0.67 3.61 -1.01; Ga 42: -0.23 2.35 2.90; O 97: 1.68 -1.21 -3.36", "atoms": [{"line": "O 1s of atom 130", "is": "the most changed O within 4 Å", "neighbours_(and_how_many_O_each_metal_has)": "Ga at 1.86 Å (4 O), Ga at 1.88 Å (4 O), Ga at 1.91 Å (4 O)", "from_the_defect_Å": 3.26, "in_the_perfect_film": "Ga at 1.86 Å (4 O), Ga at 1.89 Å (5 O), Ga at 1.89 Å (5 O)", "moved_from_there_Å": 0.14, "initial-state_shift_in_r²SCAN_eV": 0.34, "of_which_the_change_from_the_perfect_film_eV": 0.63, "shift_with_the_hole_eV": {"r²SCAN": 0.35, "LAK": 0.36, "HSE06": 0.36}}, {"line": "Ga 2p of atom 4", "is": "the nearest metal to an H on metal", "neighbours": "O at 1.86, 1.95, 1.97 and 2.09 Å; H at 1.65 Å; nearest metal Ga at 2.95 Å", "from_the_defect_Å": 1.65, "in_the_perfect_film": "O at 1.86, 1.88, 1.97, 1.98 and 2.04 Å; nearest metal Ga at 2.95 Å", "moved_from_there_Å": 0.03, "initial-state_shift_in_r²SCAN_eV": 0.13, "of_which_the_change_from_the_perfect_film_eV": 0.29, "shift_with_the_hole_eV": {"r²SCAN": -0.12, "LAK": -0.08, "HSE06": -0.14}}], "other_atoms_within_4_Å": {"columns": "the atom (and its neighbours), its distance from the defect in Å, its initial-state shift in r²SCAN, and the change in that from the perfect film, in eV", "rows": ["Ga 20 (4 O, was 5 O) 2.07 0.04 0.68", "Ga 41 (4 O and 1 H, was 5 O) 2.08 0.11 0.59", "O 106 (Ga3, was Ga4) 2.30 -0.09 0.27", "O 80 (Ga3) 2.48 0.45 0.42", "O 119 (Ga3) 2.55 -0.40 0.32", "O 108 (Ga3) 2.55 -0.13 0.34", "O 93 (Ga3) 2.62 0.05 0.11", "O 168 (Ga3) 2.67 -0.22 0.09", "O 143 (Ga3) 2.71 0.01 0.05", "O 126 (Ga3) 2.84 0.22 0.33", "Ga 27 (6 O) 3.05 -0.22 0.10", "Ga 22 (4 O) 3.05 -0.08 0.07", "Ga 2 (5 O) 3.19 -0.21 0.07", "O 142 (Ga4) 3.53 0.29 0.07", "O 115 (Ga3) 3.60 -0.43 -0.02", "O 75 (Ga3) 3.62 0.07 -0.01", "O 160 (Ga3) 3.63 -0.77 -0.04", "Ga 42 (4 O) 3.71 -0.03 0.01", "O 97 (Ga3) 3.95 0.05 0.33"]}, "initial-state_shifts_in_r²SCAN_of_the_cell's_107_O": {"mean_change_from_the_perfect_film_of_the_14_within_4_Å_eV": 0.21, "greatest_eV": {"here": 1.36, "at_the_same_sites_in_the_perfect_film": 1.3}, "number_over_+0.8_eV": {"here": 2, "at_the_same_sites_in_the_perfect_film": 1}}, "rough_addition_to_the_shifts_beside_the_defect_if_it_were_alone,_with_no_background_or_free_carriers,_as_a_point_charge_in_the_film's_calculated_static_permittivity_eV": 0.23, "mean_seconds_for_one_hole_on_16_vCPUs,_with_the_last_two_starting_from_r²SCAN's_orbitals": {"the start in PBEsol": 294, "r²SCAN": 381, "LAK": 400, "HSE06": 2864}, "run_times": ["r²SCAN ground state, with core levels and field gradients, in VASP, 2 runs (180 atoms): 619 to 764 s each on 16 vCPUs (AMD EPYC, Intel Xeon).", "single points with a core hole in r²SCAN, then LAK, then HSE06, in VASP, 2 runs (180 atoms): 3,637 to 4,247 s each on 16 vCPUs (AMD EPYC).", "LAK ground state, with core levels and field gradients, in VASP (180 atoms): 831 s on 16 vCPUs (AMD EPYC).", "HSE06 ground state, with core levels and field gradients, in VASP (180 atoms): 3,945 s on 16 vCPUs (AMD EPYC)."]}